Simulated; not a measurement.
{"formula": "Mg3CuZn2", "space_group": "Cmcm", "property": "plasma frequency and Fermi velocity", "method": {"name": "r²SCAN", "program": "The DFT code and BoltzTraP2 26.3.1", "known_error": "In our tests on 28 metals, its plasma frequencies missed the measured ones by 13% in the median and were mostly too high, most of all in the magnets Fe and FeSn, at 1.7 and 2.6 times the measured."}, "notes": ["BoltzTraP2 interpolated the bands from 1160 irreducible k-points. The sums over the Fermi surface are at 300 K, without spin–orbit coupling. The plasma frequency is Drude's, unscreened. All electrons are taken to have one mean free path λ, which isn't calculated. Correlations that make electrons heavier are left out."], "structure": {"cell": {"a": 8.162, "b": 9.92, "c": 5.106}, "sites": [["Mg", "4c", 0, 0.0784, 0.25], ["Mg", "8g", 0.1729, 0.7696, 0.25], ["Cu", "4c", 0, 0.3362, 0.25], ["Zn", "8e", 0.3238, 0, 0]], "relaxed_in": "r²SCAN", "starting_structure": "a calculated one from the Alexandria database"}, "values": {"plasma_frequency_eV": 6.24, "rms_fermi_velocity_1e5_m_per_s": 9.61, "resistivity_times_mean_free_path_1e-16_ohm_m2": 12.8, "lowest_plasma_frequency_eV": 5.54, "highest_plasma_frequency_eV": 6.63, "resistivity_times_mean_free_path_along_best_axis_1e-16_ohm_m2": 11.4, "resistivity_times_mean_free_path_along_worst_axis_1e-16_ohm_m2": 15.5}, "ground_state": {"method": "r²SCAN", "program": "dft", "energy_above_hull_meV_per_atom": 92, "magnetic_order": "none"}, "notes_on_the_results": {"notes": ["The plasma frequency is 6.63 eV along b, 6.50 along a and 5.54 along c, with a root mean square of 6.24. On their own k-mesh, these sums have 0.28 states per eV and atom at the Fermi level.", "The resistivity times λ is 11.4 × 10⁻¹⁶ Ω m² along b, 12.1 along a and 15.5 along c, with a harmonic mean of 12.8."]}, "run_times": {"this_property": ["r²SCAN single point with band energies, 7 runs (12 atoms, 200 k-points): from 11 s (bands at 75 k-points) to 50 s (bands at 1,160 k-points) on 16 vCPUs (Intel Xeon), summing to 2.6 min.", "BoltzTraP2, band interpolation and Boltzmann transport, 4 runs (12 atoms, 6 bands): from 10 s (75 irreducible k-points) to 16 s (1,160 irreducible k-points) on 4 vCPUs (AMD EPYC), summing to 53 s.", "Together these used 46 vCPU-minutes."]}}